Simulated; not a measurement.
{"title": "Electromigration barriers: the Si adatom on NiSi2(111)", "crystal": {"formula": "NiSi2", "structure": "fluorite", "space group": "Fm-3m (225)", "note": "Which defect holds an excess of Si is unsure. ", "r²SCAN conventional cell's edges in Å, and its angles": [5.386, 5.386, 5.386, 90.0, 90.0, 90.0]}, "face": "An ideal cut, bare and relaxed, with no search for a reconstruction or segregation. It has Si outermost. Of this plane's 3 ideal cuts it's the lowest in r²SCAN, at the exact composition. Of the 5 densest lattice planes that were compared, this has the lowest r²SCAN surface energy, as the mean of a cut's two sides. Those cuts are all between whole layers. A face with only part of its top layer wasn't among them, and can be lower.", "method": "Plane-wave PAW DFT, in a periodic slab of 81 atoms, 7.6 Å thick, with its lowest layers held, about 15 Å of vacuum and a dipole correction, at the perfect crystal's lattice at 0 K, with no spin–orbit coupling or zero-point energy. The learned potential PET-MAD proposed the starting structures, and gives none of the values. Structures and vibrations are r²SCAN's, without spin, with 0.25 eV of Gaussian smearing and k-points about 0.18 Å⁻¹ apart. Energies are single points on an interpolated mesh that is twice as fine, extrapolated from 0.15 eV of smearing to none, each with a search for lower electronic and magnetic states at 0.32 Å⁻¹. PBEsol and RPBE take those structures, scaled to their own volumes of the crystal. The smooth cutoff's middle is 480 eV in r²SCAN and 360 eV in the others.", "lab_check": "This method missed its lab check. The main method differed from 11 measured barriers of a metal's own adatom, on faces of Al, Cu, Ir, Rh and W, by 22% on average (9 too high), and gave no value for 1 more. Our limit for passing is 20%. Vacancies, formation energies and compounds' faces are unchecked.", "our_tests": "In r²SCAN, on pure metals, larger slabs moved 47 defects' easiest barriers on average by 5% of their mean size (0.29 eV at most, and 8 by over 10%), their formation energies by 10% (0.22 eV, and 22), and 39 activation energies by 4% (0.28 eV, and 7). Denser k-points moved barriers and activation energies by under 1% on average, and δD's prefactor by up to twofold. Compounds' faces weren't tested so. A search can miss a lower form or route. ", "about": "As this defect travels it carries 1 Si atom with it. A migration barrier is the highest saddle of the lowest route found on which the defect advances without end, over the lowest form that has the same atoms, which needn't lie on that route. How much it carries depends on its number too, so the activation energy adds its formation energy, with atoms taken from or given to the bulk. That is an effective energy at 300 °C, with the chemical potentials that the bulk's single defects set at the exact composition. δD is its number per area in equilibrium, with its vibrations' entropy, times its diffusion coefficient and an atom's volume, on a terrace with no steps or thermal expansion. Neither δD nor the activation energy is given where it forms for under 0.15 eV in this slab, since a face with so cheap a defect wouldn't stay as it was cut. Rates are from classical harmonic transition-state theory, with the forms in equilibrium with each other, and are poor for barriers under about 0.15 eV. All methods use r²SCAN's vibrations of all the free atoms, in which any mode under 0.7 THz counts as that, but for a saddle's unstable one. Diffusion is that of a walk on the listed hops. A hop with no prefactor of its own takes that of r²SCAN's limiting one, and a form with no vibrations of its own takes the entropy of r²SCAN's lowest. The walk's count of parallel paths can be threefold off. The temperatures stand for a working chip, an accelerated test and the hottest step in making its wiring, at zero pressure. The current's force isn't calculated here. Lengths are in Å, volumes in Å³, charges in e and moments in μB. Bader charges are rough, and are left out where the program found their basins unstable.", "search": {"about": "The potential tried the extra atom's hops, alone and in exchange with a neighbour. The defect could have at most two further misplaced atoms or empty sites, within about 5 Å, and no deeper than 1.6 Å. It sought no saddle over 7 eV. r²SCAN screened the likely hops by single points, and refined the lowest routes by climbing-image elastic bands.", "on the potential": {"forms": 4, "elastic bands": 49}, "in r²SCAN": {"single points": 5, "relaxations": 2, "elastic bands": 1}}, "supercell": [[11.4256, 0.0, 0.0], [5.7128, 9.8949, 0.0], [0.0, 0.0, 23.0]], "top layers of the clean face, in r²SCAN": {"Si": {"mean Bader charge": 0.44}, "Ni": {"mean Bader charge": -0.94}}, "forms, with energies over each method's lowest": [{"form": 1, "energy, eV": {"r²SCAN": 0.0, "PBEsol": 0.0, "RPBE": 0.0}, "in r²SCAN": {"parts": [{"part": "Si adatom", "height over the top": 1.5, "straight beneath": "Ni, 2.4 down", "neighbours": {"Ni": "1 at 2.44", "Si": "3 at 2.48"}, "Bader charge": 0.15}], "structure": {"elements, in order": "Si18Ni9Si37Ni18", "positions": [[0.0, 0.0, 6.5], [1.9043, 1.0994, 8.0548], [1.9043, 3.2983, 6.5], [3.8085, 4.3977, 8.0548], [3.8085, 6.5966, 6.5], [5.7128, 7.696, 8.0548], [3.8085, 0.0, 6.5], [5.7128, 1.0994, 8.0548], [5.7128, 3.2983, 6.5], [7.6171, 4.3977, 8.0548], [7.6171, 6.5966, 6.5], [9.5214, 7.696, 8.0548], [7.6171, 0.0, 6.5], [9.5214, 1.0994, 8.0548], [9.5214, 3.2983, 6.5], [11.4256, 4.3977, 8.0548], [11.4256, 6.5966, 6.5], [13.3299, 7.696, 8.0548], [3.8085, 2.1989, 7.2774], [5.7128, 5.4972, 7.2774], [7.6171, 8.7955, 7.2774], [7.6171, 2.1989, 7.2774], [9.5214, 5.4972, 7.2774], [11.4256, 8.7955, 7.2774], [11.4256, 2.1989, 7.2774], [13.3299, 5.4972, 7.2774], [15.2342, 8.7955, 7.2774], [3.8018, 2.195, 9.5811], [0.0, 0.0, 11.1835], [1.9051, 1.0996, 12.7669], [3.9145, 2.2591, 14.2982], [5.7128, 5.5049, 9.5811], [1.9093, 3.2966, 11.1894], [3.8013, 4.4019, 12.7204], [5.7133, 5.3754, 14.2981], [7.6156, 8.7963, 9.5884], [3.8125, 6.593, 11.1894], [5.713, 7.6952, 12.7666], [7.62, 8.7938, 14.1799], [7.6237, 2.195, 9.5811], [3.8094, 0.005, 11.1891], [5.713, 1.0901, 12.7205], [7.5113, 2.2597, 14.2984], [9.5303, 5.5022, 9.5797], [5.7128, 3.2982, 11.0327], [7.6248, 4.4019, 12.7205], [9.5062, 5.488, 14.1772], [11.4256, 8.785, 9.5797], [7.6132, 6.5932, 11.1892], [9.5132, 7.7006, 12.771], [11.4258, 8.8131, 14.1772], [11.4256, 2.1972, 9.5885], [7.6162, 0.0049, 11.1892], [9.5207, 1.0996, 12.767], [11.4258, 2.2018, 14.1801], [13.321, 5.5022, 9.5797], [9.5164, 3.2965, 11.1893], [11.4259, 4.3877, 12.7711], [13.3454, 5.4881, 14.1771], [15.2356, 8.7962, 9.5884], [11.4256, 6.5966, 11.1836], [13.3386, 7.7005, 12.7711], [15.2317, 8.7938, 14.18], [5.7125, 3.2988, 15.6516], [1.9035, 1.099, 10.387], [0.0002, -0.0002, 13.4658], [3.7873, 4.41, 10.3552], [1.9178, 3.2912, 13.4867], [5.7128, 7.6968, 10.387], [3.8213, 6.5883, 13.4867], [5.7127, 1.0748, 10.3553], [3.8095, 0.0143, 13.4864], [7.6383, 4.4099, 10.3553], [5.713, 3.298, 13.2079], [9.5192, 7.6971, 10.3987], [7.6049, 6.5885, 13.4865], [9.522, 1.099, 10.387], [7.6165, 0.0143, 13.4865], [11.4256, 4.3952, 10.3989], [9.5083, 3.2913, 13.4867], [13.332, 7.6971, 10.3989], [11.4258, 6.5964, 13.4701]]}}}, {"form": 2, "energy, eV": {"r²SCAN": 1.11, "PBEsol": 0.94, "RPBE": 0.94}, "in r²SCAN": {"parts": [{"part": "Si adatom", "height over the top": 1.21, "straight beneath": "Si, 2.7 down", "neighbours": {"Si": "1 at 2.32, 2 at 2.60, 1 at 2.73", "Ni": "2 at 2.74"}}]}}], "hops, with energies likewise": [{"hop": 1, "from form": 1, "to form": 2, "moves": ["Si goes 2.07 Å"], "saddle, eV": {"r²SCAN": 1.23, "PBEsol": 1.08, "RPBE": 1.04}, "r²SCAN Vineyard prefactor from form 1, THz": 43.0, "note": "To within 0.15 Å, its saddle is also that of this hop in another orientation, and they share its rate in the diffusion."}], "directions": {"in any direction": {"the hops in one period of r²SCAN's route, each in some orientation and sense": [1, 1], "limiting hop": {"r²SCAN": 1, "PBEsol": 1, "RPBE": 1}, "migration barrier, eV": {"r²SCAN": 1.23, "PBEsol": 1.08, "RPBE": 1.04, "spread": "0.19 eV, or 17% of their mean size"}, "rates": {"r²SCAN unstable mode, i THz": 3.4, "r²SCAN Vineyard prefactor from form 1, in the fixed cell, THz": 43.0, "log10 of the passages over one such saddle each way, per second, over the number of defects in the lowest form": {"100 °C": {"r²SCAN": -3.0, "PBEsol": -0.9, "RPBE": -0.5, "spread": 2.5}, "300 °C": {"r²SCAN": 2.8, "PBEsol": 4.2, "RPBE": 4.4, "spread": 1.6}, "400 °C": {"r²SCAN": 4.4, "PBEsol": 5.6, "RPBE": 5.8, "spread": 1.4}}}, "log10 of the defect's own diffusion coefficient at 300 °C, in cm²/s": {"r²SCAN": -12.5, "PBEsol": -11.1, "RPBE": -10.8}, "limiting saddle, in r²SCAN": {"moving atoms": [{"element": "Si", "off the straight line": 0.25, "neighbours": {"Si": "2 at 2.40, 1 at 2.98", "Ni": "1 at 2.55"}, "Bader charge": 0.24}], "structure": {"elements, in order": "Si18Ni9Si37Ni18", "positions": [[0.0, 0.0, 6.5], [1.9043, 1.0994, 8.0548], [1.9043, 3.2983, 6.5], [3.8085, 4.3977, 8.0548], [3.8085, 6.5966, 6.5], [5.7128, 7.696, 8.0548], [3.8085, 0.0, 6.5], [5.7128, 1.0994, 8.0548], [5.7128, 3.2983, 6.5], [7.6171, 4.3977, 8.0548], [7.6171, 6.5966, 6.5], [9.5214, 7.696, 8.0548], [7.6171, 0.0, 6.5], [9.5214, 1.0994, 8.0548], [9.5214, 3.2983, 6.5], [11.4256, 4.3977, 8.0548], [11.4256, 6.5966, 6.5], [13.3299, 7.696, 8.0548], [3.8085, 2.1989, 7.2774], [5.7128, 5.4972, 7.2774], [7.6171, 8.7955, 7.2774], [7.6171, 2.1989, 7.2774], [9.5214, 5.4972, 7.2774], [11.4256, 8.7955, 7.2774], [11.4256, 2.1989, 7.2774], [13.3299, 5.4972, 7.2774], [15.2342, 8.7955, 7.2774], [3.8109, 2.1965, 9.5772], [0.0035, -0.002, 11.1607], [1.8917, 1.0761, 12.7302], [3.7931, 2.1564, 14.2302], [5.716, 5.4962, 9.5772], [1.8988, 3.2857, 11.1401], [3.7897, 4.4084, 12.7058], [5.7428, 5.5321, 14.2303], [7.6259, 8.7903, 9.5768], [3.8168, 6.6074, 11.1404], [5.7268, 7.7184, 12.7303], [7.6093, 8.8002, 14.1809], [7.6181, 2.1983, 9.5817], [3.8119, -0.0025, 11.1812], [5.7039, 1.1097, 12.7588], [7.6236, 2.1951, 14.1725], [9.5204, 5.4961, 9.584], [5.7112, 3.2993, 11.1693], [7.6039, 4.4006, 12.7586], [9.5354, 5.4949, 14.1691], [11.4262, 8.7969, 9.5841], [7.621, 6.5951, 11.1811], [9.5397, 7.6857, 12.7701], [11.4346, 8.7845, 14.169], [11.4272, 2.1967, 9.5813], [7.6181, -0.0009, 11.1646], [9.5179, 1.1015, 12.7495], [11.4345, 2.2033, 14.1633], [13.3295, 5.4974, 9.5793], [9.5226, 3.2979, 11.1646], [11.4346, 4.3883, 12.7518], [13.4048, 5.4538, 14.2159], [15.2368, 8.7952, 9.5813], [11.439, 6.5889, 11.1859], [13.3428, 7.6929, 12.7521], [15.2348, 8.7855, 14.1635], [4.4507, 4.028, 15.5846], [1.9103, 1.0895, 10.3735], [-0.0078, 0.0044, 13.4516], [3.8089, 4.3975, 10.3701], [1.9024, 3.2693, 13.4076], [5.7244, 7.6956, 10.3736], [3.8328, 6.6122, 13.408], [5.7103, 1.103, 10.3912], [3.8102, -0.0145, 13.4751], [7.6128, 4.3982, 10.3911], [5.6857, 3.3142, 13.4665], [9.5294, 7.6915, 10.402], [7.631, 6.6028, 13.475], [9.5222, 1.0989, 10.3833], [7.6088, 0.0052, 13.4502], [11.4261, 4.3983, 10.3826], [9.5126, 3.303, 13.4502], [13.3297, 7.6952, 10.3828], [11.4582, 6.5779, 13.4802]]}}}}, "for reference, copper's adatom on (111), calculated alike": {"migration barrier, eV": {"r²SCAN": 0.05, "PBEsol": 0.05, "RPBE": 0.05}, "activation energy, with its formation, eV": {"r²SCAN": 0.94, "PBEsol": 0.99, "RPBE": 0.75}}, "doubts": ["Some of these results are doubtful; see the notes after them."], "notes_on_the_results": {"doubts": ["In r²SCAN the Si adatom on (111) forms for under 0.15 eV, so in equilibrium this face wouldn't stay as it was cut."]}, "run_times": ["r²SCAN relaxation of the crystal, and its stresses in each functional, in the DFT code (3 atoms): 18 s on 16 vCPUs (AMD EPYC).", "r²SCAN relaxation of the clean face in the DFT code (9 atoms): 10 s on 16 vCPUs (AMD EPYC).", "r²SCAN relaxation, 3 runs (81 to 82 atoms): 20 to 77 s each on 16 vCPUs (AMD EPYC).", "r²SCAN single point, with a search for lower electronic states, in the DFT code (81 atoms): 22 s on one H100.", "PBEsol single point, with a search for lower electronic states, in the DFT code (81 atoms): 15 s on one H100.", "RPBE single point, with a search for lower electronic states, in the DFT code, 4 runs (81 to 82 atoms): 13 to 23 s each on one H200.", "r²SCAN vibrations in the DFT code (81 atoms): 29 s on one H100.", "search for forms and paths on a learned potential (82 atoms): 437 s on 16 vCPUs (AMD EPYC).", "r²SCAN single points on proposed structures in the DFT code (82 atoms): 221 s on 16 vCPUs (AMD EPYC).", "r²SCAN climbing-image elastic band in the DFT code (82 atoms): 34 s on one H200.", "r²SCAN single point, with a search for lower electronic states, in the DFT code, 3 runs (82 atoms): 21 to 23 s each on one H200.", "PBEsol single point, with a search for lower electronic states, in the DFT code, 3 runs (82 atoms): 15 s each on one H200.", "r²SCAN vibrations in the DFT code, 2 runs (82 atoms): 114 to 284 s each on one H200."]}